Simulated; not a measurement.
{"formula": "HoZn", "space_group": "Pm-3m", "property": "relaxed structure and formation energy", "method": {"name": "r²SCAN", "program": "our DFT code", "known_error": "On compounds of trivalent lanthanides with 4f in the core in our tests, it missed measured volumes by 1.5% and five formation enthalpies by 0.1 eV per atom on average. Its competing phases and elements may have used one too. Put on one zero, their energies agreed within 0.13 meV per atom in nine of ten, but about one magnetic run in fifty ended in another state."}, "notes": ["A learned potential took the relaxation's first steps, and DFT finished it. No distortion of lower symmetry was looked for, except any that an order of spins or orbitals brings, so the crystal may be unstable against one.", "The hull is built from a list of measured and predicted phases of these elements, in the same method. Most of those were relaxed by a learned potential and then loosely by DFT, which in a few left the potential's cell as it was.", "The states at the Fermi level are averaged over about 0.1 eV.", "Our list of phases has no other structure of this formula, so none was compared.", "Ho is calculated as trivalent, with its 4f electrons held in the core, so their moment and levels are left out. Its PAW file is pslibrary's, regenerated with an added f projector that was set by agreement with VASP."], "structure": {"cell": {"a": 3.526}, "sites": [["Ho", "1a", 0, 0, 0], ["Zn", "1b", 0.5, 0.5, 0.5]], "relaxed_in": "r²SCAN", "before_relaxation": {"source": "a measured one from the Crystallography Open Database", "space_group": "Pm-3m", "cell": {"a": 3.548}, "sites": [["Ho", "1a", 0, 0, 0], ["Zn", "1b", 0.5, 0.5, 0.5]]}}, "values": {"formation_energy_eV_per_atom": -0.389, "energy_above_hull_meV_per_atom": 0, "band_gap_eV": 0.0, "states_at_fermi_level_per_eV_per_atom": 0.99, "unenhanced_sommerfeld_coefficient_mJ_per_K2_per_mol_of_atoms": 2.33, "density_g_per_cm3": 8.72, "volume_Å3_per_atom": 21.93, "magnetic_order_without_4f_moments": "none", "dimensions_of_bonding": 3, "is_polar": false, "nearest_neighbours_Å": {"Ho–Zn": 3.05}, "neighbours": {"Ho": "8 Zn at 3.05 Å and 6 Ho at 3.53 Å", "Zn": "8 Ho at 3.05 Å [cube]"}, "shortest_distances_of_other_pairs_Å": {"Zn–Zn": 3.53}, "lowest_mixture_of_other_formulas": [{"formula": "HoZn2", "space_group": "Imma", "share_of_atoms": 0.536, "formation_energy_eV_per_atom": -0.448, "structure_is_from": "the Materials Project"}, {"formula": "Ho9Zn4", "space_group": "I4/m", "share_of_atoms": 0.464, "formation_energy_eV_per_atom": -0.261, "structure_is_by_analogy": true}], "energy_above_that_mixture_meV_per_atom": -27}, "measured": ["Measured at an unlisted temperature: a = 3.548 Å (Comptes Rendus Hebdomadaires des Seances de l'Academie des Sciences, Serie B 277, 353, 1973; COD 1522549). The relaxed volume is 1.9% smaller.", "The measured magnetic order is ferromagnetic (quoted by Hennion and Pierre, Journal of Physics F: Metal Physics, 1978). The calculation holds the 4f electrons of Ho in the core, and so leaves out their moments.", "A real order can be non-collinear, or repeat over a longer distance than any of the few arrangements that are calculated.", "Measured: volume 22.33 Å³/atom (diffraction)."], "notes_on_the_results": {"notes": ["The formation energy is relative to hcp Ho (with weak ferromagnetic 5d moments in r²SCAN; another order or stacking of that metal may lie slightly lower) and hcp Zn.", "The relaxed crystal is itself among the listed phases, one from the Materials Project, and the Materials Project or the COD lists a sample in its space group.", "Formation energies here have false steps from one lanthanide to the next. The energy above the hull mostly cancels these steps. These calculations overstate the lanthanides' contraction. In our r²SCAN tests against measured cells, insulators' volumes were typically 2% too large with Pr or Nd and 1 to 2% too small with Dy to Tm, against 0.5% too large with Y, La or Lu.", "No lower state came from starting with parallel or opposed spins. The first, coarse run had moments, which died in the relaxation.", "In r²SCAN the crystal came out without moments, but a metal with much Ho can have a lower state with weak 5d moments, as the element has. Its formation energy, and any height above the hull, would then be slightly too high."]}, "run_times": {"relaxation_and_ground_state": ["Our DFT code, r²SCAN single point, 13 runs: from 4 s (2 atoms, 1,458 k-points, light settings) to 11 s (4 atoms, 864 k-points, spin-polarised, light settings) on 4 vCPUs (AMD EPYC), summing to 83 s.", "Our DFT code, r²SCAN relaxation, 3 runs (2 atoms): from 9 s (2,048 k-points, spin-polarised, 4 steps) to 13 s (4,394 k-points, 6 steps) on 4 vCPUs (AMD EPYC), summing to 35 s.", "Our DFT code, r²SCAN single point with band energies (2 atoms, 11×11×11 k-mesh, bands at 176 k-points): 6 s on 4 vCPUs (AMD EPYC).", "Together these used 8.3 vCPU-minutes."]}}